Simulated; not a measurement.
{"formula": "Ba3P3O10Cl", "space_group": "Pca2_1", "property": "band gap", "method": {"name": "HSE06, without phonons or spin–orbit coupling, but for the values that name the coupling", "program": "dft", "known_error": "In our tests on 19 crystals other than halides to which it gave over 6 eV, HSE06 missed the measured gap, mostly an edge of absorption, by 0.65 eV on average, and was usually too narrow."}, "values": {"band_gap_eV": 7.04, "gap_type": "direct", "valence_top_at": "Γ", "conduction_bottom_at": "Γ", "least_direct_gap_eV": 7.04, "band_gap_with_spin_orbit_eV": 7.04}, "structure": {"cell": {"a": 14.265, "b": 5.607, "c": 14.203}, "sites": [["Ba", "4a", 0.0582, 0.0126, 0], ["Ba", "4a", 0.1838, 0.5013, 0.4265], ["Ba", "4a", 0.2027, 0.9981, 0.7127], ["P", "4a", 0.0327, 0.4997, 0.6537], ["P", "4a", 0.0833, 0.5132, 0.8605], ["P", "4a", 0.1789, 0.4904, 0.1306], ["O", "4a", 0.0085, 0.5159, 0.9361], ["O", "4a", 0.0243, 0.5377, 0.7637], ["O", "4a", 0.0484, 0.2415, 0.6315], ["O", "4a", 0.0686, 0.4099, 0.1247], ["O", "4a", 0.0988, 0.6769, 0.6103], ["O", "4a", 0.1381, 0.2809, 0.8577], ["O", "4a", 0.1469, 0.731, 0.8652], ["O", "4a", 0.1864, 0.7347, 0.0854], ["O", "4a", 0.2096, 0.4855, 0.2322], ["O", "4a", 0.2219, 0.2904, 0.072], ["Cl", "4a", 0.1204, 0.9979, 0.3605]], "relaxed_in": "r²SCAN", "starting_structure": "a measured one from the Crystallography Open Database"}, "ground_state": {"method": "r²SCAN", "program": "dft", "energy_above_hull_meV_per_atom": 0, "band_gap_eV": 6.02, "magnetic_order": "none"}, "notes_on_the_results": {"notes": ["Spin–orbit coupling doesn't change the gap in r²SCAN on this structure, and so is taken not to change HSE06's."]}, "run_times": {"this_property": ["HSE06 single point with band energies (68 atoms, 4 k-points, bands at 6 k-points): 73 s on 32 vCPUs (AMD EPYC).", "r²SCAN+SOC single point with band energies (68 atoms, 8 k-points, with a search for the band edges over many further k-points): 39 min on 16 vCPUs (Intel Xeon).", "Together these used 11 vCPU-hours.", "Of these, the runs added for a study of the band edges with spin–orbit coupling (methods run: r²SCAN+SOC) used 10 vCPU-hours.", "A calculation may also rest on runs that weren't added for it."]}}